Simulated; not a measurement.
{"series": "AlN with 6 X on cation sites and 6 Ge on cation sites, in a cell of 48 formula units, stress-free", "what_changes": "the element X", "about": "These values are gathered from the members' own records, and the series may have further members that aren't given here. A pair of members is compared in the methods that have both. The methods disagree on it if two put it in opposite orders, each by more than any stated margin, and it's otherwise too close to tell if one is within that margin. Signs are counted likewise. A percentage is null where the mean size is within the margin. Agreement between methods doesn't show that they're right.", "quantities": [{"quantity": "the rock salt phase's energy over the wurtzite phase's, in meV per formula unit", "methods_and_checks": ["DFT, from structures that the learned potential PET-MAD proposed. Each semilocal functional has its own relaxations, and any other method is a single point on those of r²SCAN+rVV10. Rock salt's cations are always quasi-random. The nearest checks against measurements follow, for r²SCAN+rVV10. The dopant's share past which rock salt is lower than wurtzite, against where it first appears in films: 33% off on 4 values (mark 25%). This missed our marks. It's 49% against 35 to 40% in AlScN, 37% against 58% in ZnMgO, and 19% against 30% in AlCrN."], "members": [{"member": "Be", "r²SCAN+rVV10": 431.3, "r²SCAN": 469.9, "PBEsol": 340.4, "LDA": 331.5, "HSE06": 428.2}, {"member": "Mg", "r²SCAN+rVV10": 317.0, "r²SCAN": 360.5, "PBEsol": 233.6, "LDA": 218.6, "HSE06": 321.6}, {"member": "Ca", "r²SCAN+rVV10": 403.0, "r²SCAN": 447.5, "PBEsol": 304.9, "LDA": 291.7, "HSE06": 415.1}, {"member": "Sr", "note": "No value, as the rock salt phase distorted past our own limit of 0.40 Å rms."}, {"member": "Zn", "r²SCAN+rVV10": 438.0, "r²SCAN": 482.8, "PBEsol": 353.7, "LDA": 346.9, "HSE06": 443.0}], "agreement": {"margin": 2.0, "all methods": {"on_each_member's_sign": {"agree": 4, "disagree": 0}, "on_each_pair's_order": {"agree": 6, "disagree": 0}}, "r²SCAN against r²SCAN+rVV10": {"on_each_member's_sign": {"agree": 4, "disagree": 0}, "on_each_pair's_order": {"agree": 6, "disagree": 0}, "mean_difference": 42.8, "mean_absolute_difference_as_percent_of_the_mean_size": 10.8, "mean_absolute_difference_in_changes_between_members_as_percent_of_their_mean_size": 5.0}, "PBEsol against r²SCAN+rVV10": {"on_each_member's_sign": {"agree": 4, "disagree": 0}, "on_each_pair's_order": {"agree": 6, "disagree": 0}, "mean_difference": -89.2, "mean_absolute_difference_as_percent_of_the_mean_size": 22.4, "mean_absolute_difference_in_changes_between_members_as_percent_of_their_mean_size": 13.0}, "LDA against r²SCAN+rVV10": {"on_each_member's_sign": {"agree": 4, "disagree": 0}, "on_each_pair's_order": {"agree": 6, "disagree": 0}, "mean_difference": -100.0, "mean_absolute_difference_as_percent_of_the_mean_size": 25.2, "mean_absolute_difference_in_changes_between_members_as_percent_of_their_mean_size": 15.8}, "HSE06 against r²SCAN+rVV10": {"on_each_member's_sign": {"agree": 4, "disagree": 0}, "on_each_pair's_order": {"agree": 6, "disagree": 0}, "mean_difference": 4.65, "mean_absolute_difference_as_percent_of_the_mean_size": 1.6, "mean_absolute_difference_in_changes_between_members_as_percent_of_their_mean_size": 11.8}}}, {"quantity": "the wurtzite phase's gap, in eV", "methods_and_checks": ["DFT, from structures that the learned potential PET-MAD proposed. Each semilocal functional has its own relaxations, and any other method is a single point on those of r²SCAN+rVV10. The gap counts a defect's level. The nearest checks against measurements follow. The HSE06 gap, against AlScN, AlBN, AlYN and ZnMgO films: 12% off on 13 values (mark 10%); the changes are 39% off; 7 of 8 go the right way. This missed our marks."], "members": [{"member": "Be", "r²SCAN+rVV10": 3.41, "r²SCAN": 3.41, "PBEsol": 2.8, "LDA": 2.99, "HSE06": 4.28}, {"member": "Mg", "r²SCAN+rVV10": 2.84, "r²SCAN": 2.82, "PBEsol": 2.26, "LDA": 2.46, "HSE06": 3.71}, {"member": "Ca", "r²SCAN+rVV10": 2.21, "r²SCAN": 2.2, "PBEsol": 1.73, "LDA": 1.91, "HSE06": 3.06}, {"member": "Sr", "r²SCAN+rVV10": 1.72, "r²SCAN": 1.72, "PBEsol": 1.28, "LDA": 1.44, "HSE06": 2.57}, {"member": "Zn", "r²SCAN+rVV10": 2.49, "r²SCAN": 2.49, "PBEsol": 1.98, "LDA": 2.16, "HSE06": 3.42}], "agreement": {"margin": 0.03, "all methods": {"on_each_member's_sign": {"agree": 5, "disagree": 0}, "on_each_pair's_order": {"agree": 10, "disagree": 0}}, "r²SCAN against r²SCAN+rVV10": {"on_each_member's_sign": {"agree": 5, "disagree": 0}, "on_each_pair's_order": {"agree": 10, "disagree": 0}, "mean_difference": -0.006, "mean_absolute_difference_as_percent_of_the_mean_size": 0.2, "mean_absolute_difference_in_changes_between_members_as_percent_of_their_mean_size": 1.2}, "PBEsol against r²SCAN+rVV10": {"on_each_member's_sign": {"agree": 5, "disagree": 0}, "on_each_pair's_order": {"agree": 10, "disagree": 0}, "mean_difference": -0.524, "mean_absolute_difference_as_percent_of_the_mean_size": 20.7, "mean_absolute_difference_in_changes_between_members_as_percent_of_their_mean_size": 11.0}, "LDA against r²SCAN+rVV10": {"on_each_member's_sign": {"agree": 5, "disagree": 0}, "on_each_pair's_order": {"agree": 10, "disagree": 0}, "mean_difference": -0.342, "mean_absolute_difference_as_percent_of_the_mean_size": 13.5, "mean_absolute_difference_in_changes_between_members_as_percent_of_their_mean_size": 9.0}, "HSE06 against r²SCAN+rVV10": {"on_each_member's_sign": {"agree": 5, "disagree": 0}, "on_each_pair's_order": {"agree": 10, "disagree": 0}, "mean_difference": 0.874, "mean_absolute_difference_as_percent_of_the_mean_size": 34.5, "mean_absolute_difference_in_changes_between_members_as_percent_of_their_mean_size": 4.5}}}, {"quantity": "the barrier to uniform reversal by the layered hexagonal structure, in meV per formula unit", "methods_and_checks": ["DFT, from structures that the learned potential PET-MAD proposed. Each semilocal functional has its own relaxations, and any other method is a single point on those of r²SCAN+rVV10. A barrier is its top over the starting state, so it leaves out the larger climb from any lower structure on the way. Barriers have no measured values. The nearest checks against measurements follow, for r²SCAN+rVV10. The steepest slope of a uniform reversal's energy against its polarisation, in stress-free cells, against alloy films' coercive fields: 4.0 times as large on 9 values (mark 50%). This missed our marks. In clamped AlScN it's 6 times. Films switch by nuclei and moving walls. That slope's relative changes, against those of coercive fields: the changes are 39% off; 12 of 14 go the right way. This met our marks."], "members": [{"member": "Be", "r²SCAN+rVV10": 291.7, "r²SCAN": 299.9, "PBEsol": 257.5, "LDA": 259.8, "HSE06": 289.3}, {"member": "Mg", "r²SCAN+rVV10": 234.9, "r²SCAN": 244.9, "PBEsol": 203.2, "LDA": 201.6, "HSE06": 234.9}, {"member": "Ca", "r²SCAN+rVV10": 270.9, "r²SCAN": 281.8, "PBEsol": 227.6, "LDA": 224.9, "HSE06": 272.2}, {"member": "Sr", "r²SCAN+rVV10": 341.6, "r²SCAN": 351.4, "PBEsol": 291.5, "LDA": 293.1, "HSE06": 340.6}, {"member": "Zn", "r²SCAN+rVV10": 297.9, "r²SCAN": 307.9, "PBEsol": 263.6, "LDA": 266.4, "HSE06": 296.3}], "agreement": {"margin": 2.0, "all methods": {"on_each_member's_sign": {"agree": 5, "disagree": 0}, "on_each_pair's_order": {"agree": 10, "disagree": 0}}, "r²SCAN against r²SCAN+rVV10": {"on_each_member's_sign": {"agree": 5, "disagree": 0}, "on_each_pair's_order": {"agree": 10, "disagree": 0}, "mean_difference": 9.78, "mean_absolute_difference_as_percent_of_the_mean_size": 3.4, "mean_absolute_difference_in_changes_between_members_as_percent_of_their_mean_size": 2.3}, "PBEsol against r²SCAN+rVV10": {"on_each_member's_sign": {"agree": 5, "disagree": 0}, "on_each_pair's_order": {"agree": 10, "disagree": 0}, "mean_difference": -38.7, "mean_absolute_difference_as_percent_of_the_mean_size": 13.5, "mean_absolute_difference_in_changes_between_members_as_percent_of_their_mean_size": 19.1}, "LDA against r²SCAN+rVV10": {"on_each_member's_sign": {"agree": 5, "disagree": 0}, "on_each_pair's_order": {"agree": 10, "disagree": 0}, "mean_difference": -38.2, "mean_absolute_difference_as_percent_of_the_mean_size": 13.3, "mean_absolute_difference_in_changes_between_members_as_percent_of_their_mean_size": 20.0}, "HSE06 against r²SCAN+rVV10": {"on_each_member's_sign": {"agree": 5, "disagree": 0}, "on_each_pair's_order": {"agree": 10, "disagree": 0}, "mean_difference": -0.74, "mean_absolute_difference_as_percent_of_the_mean_size": 0.4, "mean_absolute_difference_in_changes_between_members_as_percent_of_their_mean_size": 3.7}}}, {"quantity": "the barrier on the lowest free path found, in meV per formula unit", "methods_and_checks": ["DFT, from structures that the learned potential PET-MAD proposed. Each semilocal functional has its own relaxations, and any other method is a single point on those of r²SCAN+rVV10. A barrier is its top over the starting state, so it leaves out the larger climb from any lower structure on the way. On a free path the rows of atoms needn't reverse in step, so its barrier depends on the cell's size. The main method is r²SCAN+rVV10. The other methods have only the saddle that is highest in the main one. Barriers have no measured values. The nearest checks against measurements follow, for r²SCAN+rVV10. The steepest slope of a uniform reversal's energy against its polarisation, in stress-free cells, against alloy films' coercive fields: 4.0 times as large on 9 values (mark 50%). This missed our marks. In clamped AlScN it's 6 times. Films switch by nuclei and moving walls. That slope's relative changes, against those of coercive fields: the changes are 39% off; 12 of 14 go the right way. This met our marks."], "members": [{"member": "Be", "r²SCAN+rVV10": 81.5, "r²SCAN": 77.6, "PBEsol": 80.1, "LDA": 83.5, "HSE06": 78.0}, {"member": "Mg", "r²SCAN+rVV10": 81.4, "r²SCAN": 77.8, "PBEsol": 78.5, "LDA": 82.0, "HSE06": 77.5}, {"member": "Ca", "r²SCAN+rVV10": 66.5, "r²SCAN": 63.3, "PBEsol": 64.9, "LDA": 67.8, "HSE06": 63.5}, {"member": "Sr", "r²SCAN+rVV10": 65.9, "r²SCAN": 63.4, "PBEsol": 65.0, "LDA": 67.2, "HSE06": 64.3}, {"member": "Zn", "r²SCAN+rVV10": 89.4, "r²SCAN": 85.3, "PBEsol": 86.4, "LDA": 90.5, "HSE06": 84.0}], "agreement": {"margin": 2.0, "all methods": {"on_each_member's_sign": {"agree": 5, "disagree": 0}, "on_each_pair's_order": {"agree": 8, "disagree": 0, "too_close_to_tell": 2}}, "r²SCAN against r²SCAN+rVV10": {"on_each_member's_sign": {"agree": 5, "disagree": 0}, "on_each_pair's_order": {"agree": 8, "disagree": 0, "too_close_to_tell": 2}, "mean_difference": -3.46, "mean_absolute_difference_as_percent_of_the_mean_size": 4.5, "mean_absolute_difference_in_changes_between_members_as_percent_of_their_mean_size": 6.3}, "PBEsol against r²SCAN+rVV10": {"on_each_member's_sign": {"agree": 5, "disagree": 0}, "on_each_pair's_order": {"agree": 8, "disagree": 0, "too_close_to_tell": 2}, "mean_difference": -1.96, "mean_absolute_difference_as_percent_of_the_mean_size": 2.5, "mean_absolute_difference_in_changes_between_members_as_percent_of_their_mean_size": 9.2}, "LDA against r²SCAN+rVV10": {"on_each_member's_sign": {"agree": 5, "disagree": 0}, "on_each_pair's_order": {"agree": 8, "disagree": 0, "too_close_to_tell": 2}, "mean_difference": 1.26, "mean_absolute_difference_as_percent_of_the_mean_size": 1.6, "mean_absolute_difference_in_changes_between_members_as_percent_of_their_mean_size": 4.8}, "HSE06 against r²SCAN+rVV10": {"on_each_member's_sign": {"agree": 5, "disagree": 0}, "on_each_pair's_order": {"agree": 8, "disagree": 0, "too_close_to_tell": 2}, "mean_difference": -3.48, "mean_absolute_difference_as_percent_of_the_mean_size": 4.5, "mean_absolute_difference_in_changes_between_members_as_percent_of_their_mean_size": 13.7}}}, {"quantity": "the polarisation that reverses by the layered hexagonal structure, in μC/cm²", "methods_and_checks": ["DFT, from structures that the learned potential PET-MAD proposed. Each semilocal functional has its own relaxations, and any other method is a single point on those of r²SCAN+rVV10. The nearest checks against measurements follow, for r²SCAN+rVV10. The polarisation, against the remanent one of AlScN, AlBN, AlYN, AlGdN, GaScN and ZnMgO films: 7% off on 15 values (mark 10%); the changes are 37% off; 6 of 6 go the right way. This met our marks."], "members": [{"member": "Be", "r²SCAN+rVV10": 138.8, "r²SCAN": 138.4, "PBEsol": 137.8, "LDA": 140.0}, {"member": "Mg", "r²SCAN+rVV10": 133.1, "r²SCAN": 132.8, "PBEsol": 132.1, "LDA": 134.3}, {"member": "Ca", "r²SCAN+rVV10": 128.3, "r²SCAN": 128.0, "PBEsol": 127.3, "LDA": 129.4}, {"member": "Sr", "r²SCAN+rVV10": 127.1, "r²SCAN": 126.7, "PBEsol": 126.2, "LDA": 128.2}, {"member": "Zn", "r²SCAN+rVV10": 135.7, "r²SCAN": 135.3, "PBEsol": 134.9, "LDA": 137.3}], "agreement": {"margin": 0.3, "all methods": {"on_each_member's_sign": {"agree": 5, "disagree": 0}, "on_each_pair's_order": {"agree": 10, "disagree": 0}}, "r²SCAN against r²SCAN+rVV10": {"on_each_member's_sign": {"agree": 5, "disagree": 0}, "on_each_pair's_order": {"agree": 10, "disagree": 0}, "mean_difference": -0.36, "mean_absolute_difference_as_percent_of_the_mean_size": 0.3, "mean_absolute_difference_in_changes_between_members_as_percent_of_their_mean_size": 1.0}, "PBEsol against r²SCAN+rVV10": {"on_each_member's_sign": {"agree": 5, "disagree": 0}, "on_each_pair's_order": {"agree": 10, "disagree": 0}, "mean_difference": -0.94, "mean_absolute_difference_as_percent_of_the_mean_size": 0.7, "mean_absolute_difference_in_changes_between_members_as_percent_of_their_mean_size": 1.6}, "LDA against r²SCAN+rVV10": {"on_each_member's_sign": {"agree": 5, "disagree": 0}, "on_each_pair's_order": {"agree": 10, "disagree": 0}, "mean_difference": 1.24, "mean_absolute_difference_as_percent_of_the_mean_size": 0.9, "mean_absolute_difference_in_changes_between_members_as_percent_of_their_mean_size": 3.6}}}]}